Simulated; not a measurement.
{"formula": "CaCoSn3", "space_group": "I4mm", "property": "optical response and colour of a metal", "method": {"name": "r²SCAN", "program": "dft", "known_error": "In our tests on 21 metals, its reflectance near 633 nm missed the measured one by 4 percentage points in the median, but by 19 to 28 in copper, TiN and AuAl₂, and in an earlier test by 38 in VN."}, "notes": ["The spectrum is that of independent particles, without local fields or spin–orbit coupling. The free electrons' damping isn't calculated, but taken as 0.1 eV. The transitions between bands are smeared by 0.1 eV, and their lifetimes, which would smooth peaks and dips, are left out.", "A reflectance is a flat surface's at normal incidence, and the colour is that of its mirror reflection in daylight. They and ε are means over polarisations. The film is free-standing and has that mean ε, and the sunlight is AM1.5G. The sphere is far smaller than the wavelength, and a value for a range is a mean over photon energy.", "The lowest plasmon is taken as the first energy at which ε₁ rises through zero with an ε₂ under 2, or under 5 if that zero is sharp. The strongest peak of energy loss can lie far higher. Over 8 eV ε₁ often grazes zero, so the plasmon can be many eV wide, and another zero could have counted. Its energy hasn't been tested against measurement.", "The remaining notes are on the crystal's structure and ground state.", "r²SCAN puts the magnetic metals Cr, Fe and Co too low in energy beside many of their compounds, so one that has been made can seem unstable, most of all where that element is among its competing phases. r²SCAN puts grey tin, the reference for Sn, about 0.1 eV per atom too far below white tin, the metal (against the real difference in Mehl et al., arXiv:2010.07168). So a metal's formation energy can be about 0.1 eV too high for each Sn atom, as our fit to measured intermetallics also finds, with a wide scatter. That changes its energy above the hull only where elemental Sn is a competing phase."], "values": {"unscreened_plasma_energy_of_free_electrons_eV": 3.52, "least_unscreened_plasma_energy_over_polarisations_eV": 3.26, "polarisation_of_plasmon_and_onset": "along c", "lowest_plasmon_eV": 13.93, "interband_onset_eV": null, "reflectance_percent": {"450 nm": 51, "550 nm": 53, "633 nm": 60, "650 nm": 60}, "permittivity_at_633_nm": {"ε1": -5.4, "ε2": 22}, "interband_ε2": {"0.5 eV": 41, "0.75 eV": 27, "1 eV": 47, "1.25 eV": 35, "1.5 eV": 32, "2 eV": 21, "3 eV": 15, "5 eV": 7.5}, "plasmonic_quality_−ε1/ε2_at_633_nm": 0.24, "colour_CIELAB": {"L*": 79, "a*": 6, "b*": 2, "C*": 6}, "sunlight_absorbed_by_an_opaque_piece_percent": 41, "daylight_through_a_10_nm_film_percent": 26, "width_of_hyperbolic_range_eV": 0.0, "absorption_of_a_small_sphere_in_water_um2_per_um3": {"400 to 700 nm": 14, "700 to 1350 nm": 4.2}, "mean_interband_ε2_from_800_to_2500_nm": 35}, "structure": {"cell": {"a": 4.642, "c": 10.855}, "sites": [["Ca", "2a", 0, 0, 0], ["Co", "2a", 0, 0, 0.3327], ["Sn", "2a", 0, 0, 0.5542], ["Sn", "4b", 0, 0.5, 0.2474]], "relaxed_in": "r²SCAN", "starting_structure": "a calculated one from the Open Quantum Materials Database"}, "ground_state": {"method": "r²SCAN", "program": "dft", "energy_above_hull_meV_per_atom": 94, "magnetic_order": "none"}, "notes_on_the_results": {"notes": ["The free electrons' plasma energy is 3.52 eV (3.3 across c and 4.0 along c). The plasmon is given for light polarised along c, where the crystal conducts best. That polarisation's ε₁ first rises through zero at 0.71 eV, but with an ε₂ of 29 that is too damped to count as a plasmon. The lowest zero that is sharp, or has little loss, is the plasmon at 13.93 eV.", "Up to 8 eV, the mean ε₂ of the transitions between bands has local peaks of 47 at 1.0 eV and 19 at 3.5 eV. For light polarised along c, the ε₂ of the transitions between bands is already over 1 at 0.3 eV, the lowest energy that is looked at, so no onset is given. A clear window, in which it stays under 1 just above the plasmon, is looked for only where the plasmon lies under 5 eV.", "At 633 nm, by axis, ε is −0.53 + 22i across c and −15 + 23i along c. Depending on the polarisation, it reflects 55% across c and 70% along c, a contrast of 15 points.", "The absorption of a small sphere of it in water has no strong, clear peak between 0.5 and 5 eV, but rises to 69 μm² per μm³ by 5 eV. The sphere's plasmon needs ε₁ near −3.5 and a small ε₂.", "From 1.11 eV to 1.61 eV, ε₁ is negative for one polarisation and positive for another, and that is the widest of several such stretches. But to count as hyperbolic it has to be larger in size than ε₂ in both, and no such range is 0.05 eV wide. Within that stretch it comes nearest at 1.28 eV, where ε is −6.6 + 35i across c and 19 + 35i along c."]}, "run_times": {"this_property": ["r²SCAN single point with independent-particle optics (5 atoms, 512 k-points, 80 bands, k·p interpolation between the k-points): 77 s on 4 vCPUs (Intel Xeon)."]}}